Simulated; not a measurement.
{"formula": "C15H12ClN3O5", "space_group": "P2_1", "property": "orbital make-up of the electronic states", "method": {"name": "r²SCAN+rVV10, with Löwdin's projections of the states", "program": "our DFT code", "known_error": "In our tests on 61 crystals, our DFT code and VASP agreed within 0.05 eV on a centre and 1 point on a share nine times in ten, but another choice of orbitals often changes a share by 10 to 60% of itself, and typically moves a centre by 0.1 eV, or by 0.3 for an early metal's d and 0.7 for a metal's p."}, "notes": ["Our DFT code projects the states on free atoms' orbitals, made orthogonal by Löwdin's method, and our own script averages over energy, so counts and shares are approximate.", "A shell's centre is the mean energy of the middle 80% of its filled states, over all its element's atoms, and its marks are the means around their 10% and 90% points. Its count includes its share of the bonds, so a formally empty shell has one too.", "Energies are from the valence-band top, and states are counted down to −12 eV. A shell may have gaps between its marks, so its centre is a mean and needn't be a level. Weight in a distant band can pull a mark far out, and the centre too.", "The shares of the highest filled and the lowest empty state are means over any states that are degenerate with them. Those within 0.3 eV can differ, since a flatter band nearby can outweigh that state.", "The rest of the states lies in shells that aren't named, such as most elements' outer s, or in no orbital, as between the atoms."], "caution": "Some of these results are doubtful; see the notes after them.", "values": {"filled_shells": {"C 2p": {"electrons_per_atom": 2.6, "centre_eV": -5.39, "lower_mark_eV": -9.7, "upper_mark_eV": -1.7}, "H 1s": {"electrons_per_atom": 0.6, "centre_eV": -6.28, "lower_mark_eV": -10.4, "upper_mark_eV": -3.4}, "O 2p": {"electrons_per_atom": 4.4, "centre_eV": -3.98, "lower_mark_eV": -8.4, "upper_mark_eV": -1.5}, "N 2p": {"electrons_per_atom": 2.8, "centre_eV": -6.86, "lower_mark_eV": -10.5, "upper_mark_eV": -1.2}, "Cl 3p": {"electrons_per_atom": 5.1, "centre_eV": -3.77, "lower_mark_eV": -7.1, "upper_mark_eV": -2.0}}, "shares_within_0.3_eV_of_the_valence_band_top_percent": {"C 2p": 45, "N 2p": 38, "O 2p": 14, "Cl 3p": 1, "H 1s": 1, "the rest": 2}, "shares_within_0.3_eV_of_the_conduction_band_bottom_percent": {"O 2p": 37, "C 2p": 31, "N 2p": 28, "the rest": 3}, "shares_of_the_highest_filled_state_percent": {"C 2p": 44, "N 2p": 39, "O 2p": 13, "Cl 3p": 1, "H 1s": 1, "the rest": 2}, "shares_of_the_lowest_empty_state_percent": {"O 2p": 35, "C 2p": 35, "N 2p": 26, "the rest": 3}}, "structure": {"cell": {"a": 4.729, "b": 6.033, "c": 24.817, "beta": 94.97}, "sites": [["C", "2a", -0.0067, 0, 0.4048], ["C", "2a", 0.013, 0.7694, 0.3229], ["C", "2a", 0.0829, 0.1781, 0.4372], ["C", "2a", 0.1177, 0.958, 0.3568], ["C", "2a", 0.1564, 0.2302, 0.1899], ["C", "2a", 0.2192, 0.4264, 0.9758], ["C", "2a", 0.2255, 0.4377, 0.2154], ["C", "2a", 0.2965, 0.3141, 0.4208], ["C", "2a", 0.295, 0.1589, 0.1456], ["C", "2a", 0.3466, 0.7213, 0.9213], ["C", "2a", 0.3316, 0.0976, 0.3412], ["C", "2a", 0.4216, 0.277, 0.373], ["C", "2a", 0.4491, 0.003, 0.853], ["C", "2a", 0.4252, 0.5724, 0.1917], ["C", "2a", 0.5074, 0.7926, 0.876], ["H", "2a", -0.0111, 0.2112, 0.4747], ["H", "2a", 0.0494, 0.9135, 0.7254], ["H", "2a", -0.0049, 0.4502, 0.9631], ["H", "2a", 0.174, 0.3918, 0.5835], ["H", "2a", 0.2676, 0.2507, 0.9797], ["H", "2a", 0.243, -0.0027, 0.1288], ["H", "2a", 0.2699, 0.5137, 0.0138], ["H", "2a", 0.2982, 0.1098, 0.8708], ["H", "2a", 0.4116, 0.7068, 0.2981], ["H", "2a", 0.428, 0.07, 0.3037], ["H", "2a", 0.4139, 0.887, 0.6389], ["H", "2a", 0.4803, 0.7324, 0.2092], ["O", "2a", 0.0934, 0.4047, 0.8134], ["O", "2a", 0.1889, 0.6461, 0.753], ["O", "2a", 0.1848, 0.8415, 0.9432], ["O", "2a", 0.2248, 0.1853, 0.6751], ["O", "2a", 0.3913, 0.5085, 0.9348], ["N", "2a", 0.0518, 0.5858, 0.7913], ["N", "2a", 0.1137, 0.5003, 0.2609], ["N", "2a", 0.1969, 0.6889, 0.2886], ["Cl", "2a", 0.4159, 0.5352, 0.4614]], "relaxed_in": "r²SCAN+rVV10", "starting_structure": "a measured one from the Crystallography Open Database"}, "ground_state": {"method": "r²SCAN+rVV10", "program": "our DFT code", "energy_above_hull_meV_per_atom": 358, "magnetic_order": "none"}, "notes_on_the_results": {"notes": ["What a shell has below the lowest energy that is counted, as in the 2s bands of N, O and F, is left out, so its count can be short. That limit may run through a band here, so the marks and centres of H 1s and N 2p may depend on it.", "The remaining notes are on the crystal's structure and ground state.", "In our tests on crystals of molecules, so narrow a gap in r²SCAN+rVV10 was typically 25 to 40% narrower than HSE06's, which may itself be too narrow."]}, "run_times": {"this_property": ["Our DFT code, r²SCAN+rVV10 single point with density of states (72 atoms, 72 k-points, 324-point k-mesh for the density of states): 10 min on 16 vCPUs (Intel Xeon)."]}}